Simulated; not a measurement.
{"formula": "BeSnAs2", "space_group": "I-42d", "property": "point defect", "of": {"defect": "Er on Sn's site"}, "method": {"name": "HSE06 supercell at one k-point, with the atoms held where r²SCAN left them after a search in PBEsol, and corrected for its size, with the 4f electrons of Er held in the core, as many as Er³⁺ has", "program": "VASP 6.6.1, with our DFT code for the band gap and the permittivities, and pydefect 0.10.1 for the correction", "known_error": "This sort of defect wasn't checked systematically, but donors' levels deeper than 0.1 eV were 0.3 eV from measured ones on average, and anion vacancies' 0.5 eV; any level at which the 4f shell of Er gains or loses an electron is missing, and so is any charge that needs one."}, "notes": ["Charges from +1 to −1 were calculated, in a supercell of 48 atoms whose images lie 10.5 Å apart. There, at one mean-value k-point, away from Γ, VASP relaxed seven defect structures with PBEsol, and then, with r²SCAN, the best at each charge that the defect held. A relaxation stops, often at its first step in the second functional, once it is predicted to gain under 4 meV more in the first or 8 meV in the second, and that gain is counted. One that runs out of steps may have up to 50 meV left. The size correction (after Kumagai and Oba) uses a static permittivity of 13.2 to 13.3 by axis.", "The 4f electrons of Er are held in the core, so any band edge, level or trapping that they would bring is left out.", "Only the nearest neighbours are listed, so longer bonds may be left out.", "A shallow level's depth isn't the hybrid's own, since the model takes its mass and permittivity from the study in r²SCAN.", "The remaining notes are on the crystal's structure and ground state.", "With spin–orbit coupling a gap in r²SCAN is usually too narrow, so it needn't be nearer the real one than the gap without."], "structure": {"cell": {"a": 5.613, "c": 11.295}, "sites": [["Be", "4a", 0, 0, 0], ["Sn", "4b", 0, 0, 0.5], ["As", "8d", 0.1974, 0.25, 0.125]], "relaxed_in": "r²SCAN", "starting_structure": "a calculated one from the Materials Project"}, "values": {"host_band_gap_eV": 1.33, "stable_charges": [0, -1], "transition_levels": [{"charges": "0/-1", "above_valence_band_eV": 0.03, "below_conduction_band_eV": 1.31, "kind": "shallow acceptor"}]}, "ground_state": {"method": "r²SCAN", "program": "our DFT code", "energy_above_hull_meV_per_atom": 0, "magnetic_order": "none"}, "notes_on_the_results": {"notes": ["VASP then ran HSE06 on two of the defect's structures and on the perfect cell, with the atoms held. Those are the states that were stable in r²SCAN or might become so, and the hybrid hasn't tested any other charge. The valence-band top is the perfect cell's highest level, moved by r²SCAN's step from its k-point to the true top, and the gap of 1.3 eV is HSE06's by our DFT code. These values leave out spin–orbit coupling, which narrows the ground state's gap by 0.11 eV.", "As the Fermi level rises through the gap, the defect's charge goes from 0 to −1. (0/−1) is shallow: no deeper state of its hole was found, and a hydrogen-like model with a calculated band mass of 0.38 free-electron masses binds it by roughly 0.029 eV. No positive state was found to be stable in the gap.", "Counting from the valence-band top, the study from r²SCAN's energies, in the same gap, has (0/−1) shallow, about 0.029 eV from the valence-band top by a hydrogen-like model.", "At a charge of −1, it has 4 As at 2.71 Å, where Sn had 4 As at 2.62 Å.", "The remaining notes are on the crystal's structure and ground state.", "At its size, the gap in r²SCAN is typically 20 to 40% too narrow, by our tests, and can be under half the real one."]}, "run_times": {"this_property": ["Our DFT code, r²SCAN single point (8 atoms, 75 k-points): 9 s on 4 vCPUs (Intel Xeon Platinum 8375C).", "Our DFT code, HSE06 single point with band energies, 2 runs (8 atoms, 75 k-points, bands at 1 k-point): 29 s each on 16 vCPUs.", "Our DFT code, r²SCAN single point with band energies (8 atoms, 5×5×5 k-mesh, bands at 4 k-points): 6 s on 4 vCPUs (AMD EPYC).", "Our DFT code, r²SCAN DFPT Γ-point phonons, permittivity and Born charges with their ground state (8 atoms, 147 k-points, 8×8×8 k-mesh for the density and further k-points of its own for the field's response): 5.8 min on 4 vCPUs (Intel Xeon Platinum 8375C).", "pydefect, finite-size charge corrections, 7 runs: 2 s each on 4 vCPUs (AMD EPYC), summing to 14 s.", "Its runs, timed or not, include those on the perfect crystal, and the semilocal search for the defect's structures."]}}